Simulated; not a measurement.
{"formula": "K2SnAs2O6", "space_group": "P-3m1", "property": "band gap", "method": {"name": "HSE06, without phonons or spin–orbit coupling, but for the values that name the coupling", "program": "dft", "known_error": "In our tests on crystals other than halides to which it gave 4 to 6 eV, HSE06 missed 14 measured band gaps by 0.4 eV on average, nearly always too narrow, and 28 edges of absorption by as much, either way."}, "notes": ["HSE06's band edges were sought on its k-mesh, at points where the ground state's bands lie at or near their edges, and where its own levels pointed to a narrower gap. So a place that symmetry doesn't fix is usually taken from those bands, and is only rough.", "The change that spin–orbit coupling makes to the gap is from HSE06 made self-consistent with it.", "Coordinates of k are in the reciprocal axes of the conventional cell."], "values": {"band_gap_eV": 4.18, "gap_type": "indirect", "valence_top_at": "H", "conduction_bottom_at": "near k = (0, 0, 0.19)", "least_direct_gap_eV": 4.68, "least_direct_gap_at": "near k = (0, 0, 0.22)", "band_gap_with_spin_orbit_eV": 4.18, "least_direct_gap_with_spin_orbit_eV": 4.68}, "structure": {"cell": {"a": 5.579, "c": 6.389}, "sites": [["K", "2d", "1/3", "2/3", 0.4149], ["Sn", "1a", 0, 0, 0], ["As", "2d", "1/3", "2/3", 0.9328], ["O", "6i", 0.1719, 0.8281, 0.7987]], "relaxed_in": "r²SCAN", "starting_structure": "a calculated one, made by putting other elements into a structure from the Materials Project or the Crystallography Open Database and relaxing it with the learned potential PET-OMat"}, "ground_state": {"method": "r²SCAN", "program": "dft", "energy_above_hull_meV_per_atom": 32, "band_gap_eV": 3.35, "band_gap_with_spin_orbit_eV": 3.36, "magnetic_order": "none"}, "run_times": {"this_property": ["HSE06 single point with band energies, 2 runs (11 atoms): 9 s (18 k-points, bands at 2 k-points) and 33 s (36 k-points, bands at 5 k-points) on 16 vCPUs (Intel Xeon).", "HSE06+SOC single point with band energies (11 atoms, 18 k-points, bands at 2 k-points): 61 s on 16 vCPUs (Intel Xeon).", "Together these used 27 vCPU-minutes."]}}